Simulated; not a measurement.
{"material": "Pt2Ga", "space_group": "Pmma (51)", "method": "Plane-wave PAW DFT in our DFT code, on a perfect, fully ordered crystal, which may really be disordered, or stable only at another pressure or temperature. The main method, r²SCAN, relaxed it at 0 K within its space group, and searched its primitive cell for a lower electronic or magnetic state. Its Fermi surface is in r²SCAN, PBEsol, LAK (the meta-GGA of Lebeda, Aschebrock and Kümmel), HSE06 and r²SCAN with spin–orbit coupling, all from that structure and any moments, with no further search. Spin–orbit coupling is left out unless it's named. The interpolated bands were cut into sheets at a row of energies, for a thermal mean at 295 K, and Chambers's formula was summed over the electrons' semiclassical orbits on them, without magnetic breakdown. Except in any section on phonons, the scattering isn't calculated. Every state is assumed to have either the same mean free path λ or the same relaxation time, whose size then cancels from the weak-field Hall coefficient. In r²SCAN with spin–orbit coupling the sheets are the program's coarser ones, since the run with the usual ones failed. The Hall tensors for assumed scattering in r²SCAN with spin–orbit coupling, at 295 K, and any bands' parts of them, come instead from further runs, in which our own code summed the weak-field limit of Chambers's formula over the sheets' triangles, with no orbits. Those sheets were cut at the usual accuracy, though in r²SCAN with spin–orbit coupling without the program's optional refinement.", "definitions": "The Hall tensor R is that of E = (R B) × J, and is negative for electrons. Its mean is a third of its trace. The Hall density is 1/|eR|, from that mean, and counts the carriers only for a single round pocket. ρλ is the resistivity times an equal path, and its mean is that of the mean conductivity. The Hall mobility is the size of the mean R over the mean resistivity, so in an anisotropic metal it mixes directions. It's left out where the anisotropy is extreme, or puts it above the mobility for every choice of axes. The ballistic conductance is per area of the named plane. x lies along a, y in the plane of a and b, and z at right angles to both.", "tests": "Our tests, as shares of a Hall tensor's largest component (or of 0.5e-10 m³/C, if that is more), for assumed scattering: in the main method, finer meshes and sheets moved about 4,000 metals' tensors at 0 K by a median 0.3%, about one in 100 by over 10%, and the worst by 56%. Our own sum over the triangles stands in for the orbits where the usual sheets failed, where ρλ differs over tenfold between directions, or where the tensors at 0 and 295 K lie very far apart. In PBEsol, VASP with BoltzTraP2 repeated 131 cells of up to 8 atoms within a median 2.5% for equal paths and 5% for equal times, though a tenth were over about 20% off, and the worst 73%. The finer settings moved the mean transverse magnetoresistance at 100 T nm by a median 0.3% of itself and up to 20%, where it's over 0.001%. HSE06's k-mesh is twice as coarse as the others', and neither it nor the phonons' meshes were tested.", "lab_check": "Our Hall coefficients missed their lab check, which was fixed beforehand for equal paths. In 15 nonmagnetic compounds at room temperature, two of them silicides and none an aluminide, the main method's differed from the measured ones by a median 59%, with one sign wrong, and 5 of 14 elements' signs were wrong too. For equal times the compounds' differed by 57%, with no sign wrong. With the phonons' own scattering they differed by 39%, with no sign wrong, in the 14 that gave a value. Most of the measurements are of films or were read off figures, and three doubtful ones were left out. Other studies of three of our worst misses, which we looked for only afterwards, differ from those used by up to tenfold and lie nearer to ours, so these figures may overstate our errors up to twofold.", "series": ["The Ga–Pt system: Hall coefficients"], "with_the_phonons'_scattering": "Its phonons weren't calculated, so its stability is unchecked too.", "Hall_coefficient_at_295_K_for_assumed_scattering_1e-10_m3_C": {"r²SCAN": {"equal_mean_free_paths": {"field along a": -13.8, "field along b": -32.0, "field along c": 11.1, "mean": -11.5}, "equal_relaxation_times": {"field along a": -27.6, "field along b": -30.6, "field along c": 3.85, "mean": -18.1}}, "PBEsol": {"equal_mean_free_paths": {"field along a": -15.0, "field along b": -36.0, "field along c": 13.1, "mean": -12.6}, "equal_relaxation_times": {"field along a": -27.5, "field along b": -30.6, "field along c": 6.83, "mean": -17.1}}, "LAK": {"equal_mean_free_paths": {"field along a": -11.6, "field along b": -27.3, "field along c": 8.88, "mean": -10.0}, "equal_relaxation_times": {"field along a": -26.1, "field along b": -29.0, "field along c": 2.53, "mean": -17.5}}, "HSE06": {"equal_mean_free_paths": {"field along a": -12.9, "field along b": -25.5, "field along c": 11.6, "mean": -8.95}, "equal_relaxation_times": {"field along a": -30.4, "field along b": -33.4, "field along c": -3.97, "mean": -22.6}}, "r²SCAN with spin–orbit coupling": {"equal_mean_free_paths": {"field along a": 4.75, "field along b": -10.5, "field along c": 24.2, "mean": 6.15}, "equal_relaxation_times": {"field along a": -18.3, "field along b": -25.2, "field along c": 6.96, "mean": -12.2}}}, "its_mean_for_equal_paths": {"sign": "The methods disagree on its sign.", "range_across_methods_1e-10_m3_C": 18.8, "as_percent_of_their_mean_size": 190.0, "equal_times_give_the_opposite_sign_in": ["r²SCAN with spin–orbit coupling"]}, "from_that_mean": {"r²SCAN": {"sign": "as of electrons", "Hall_density_1e22_per_cm3": 0.541, "Hall_density_per_atom": 0.0807, "Hall_mobility_for_each_nm_of_path_cm2_V_s": 2.07}, "PBEsol": {"sign": "as of electrons", "Hall_density_1e22_per_cm3": 0.494, "Hall_density_per_atom": 0.0738, "Hall_mobility_for_each_nm_of_path_cm2_V_s": 2.24}, "LAK": {"sign": "as of electrons", "Hall_density_1e22_per_cm3": 0.623, "Hall_density_per_atom": 0.093, "Hall_mobility_for_each_nm_of_path_cm2_V_s": 1.84}, "HSE06": {"sign": "as of electrons", "Hall_density_1e22_per_cm3": 0.698, "Hall_density_per_atom": 0.104, "Hall_mobility_for_each_nm_of_path_cm2_V_s": 1.57}}, "by_band_in_r²SCAN_for_equal_paths": {"about": "The bands near the Fermi level, upwards in energy, but for those with next to no part. Two that a screw axis sticks together on a face of the zone count as one.", "bands": [{"percent_of_the_conductivity": 53.0, "part_of_the_mean_Hall_coefficient_1e-10_m3_C": 16.8}, {"percent_of_the_conductivity": 46.6, "part_of_the_mean_Hall_coefficient_1e-10_m3_C": -27.5}, {"percent_of_the_conductivity": 0.4, "part_of_the_mean_Hall_coefficient_1e-10_m3_C": -0.829}]}, "magnetoresistance": {"about": "The rise of the resistivity in a field, in % and to no finer than 0.001, for equal paths. It depends only on the field times the path. A mean is over fields and currents along x, y and z. These values have no lab check.", "transverse_mean": {"r²SCAN": {"100 T nm": 2.6, "1000 T nm": 74.0}, "PBEsol": {"100 T nm": 2.6, "1000 T nm": 74.0}, "LAK": {"100 T nm": 2.7, "1000 T nm": 74.0}, "HSE06": {"100 T nm": 2.7, "1000 T nm": 78.0}, "r²SCAN with spin–orbit coupling": {"100 T nm": 3.6, "1000 T nm": 100.0}}, "longitudinal_mean": {"r²SCAN": {"100 T nm": 0.81, "1000 T nm": 9.1}, "PBEsol": {"100 T nm": 0.74, "1000 T nm": 8.0}, "LAK": {"100 T nm": 0.91, "1000 T nm": 10.0}, "HSE06": {"100 T nm": 0.83, "1000 T nm": 9.7}, "r²SCAN with spin–orbit coupling": {"100 T nm": 0.6, "1000 T nm": 7.4}}, "in_r²SCAN_at_100_T_nm": {"field along x": {"current along x": 0.77, "current along y": 1.9, "current along z": 3.2}, "field along y": {"current along x": 1.7, "current along y": 0.53, "current along z": 2.3}, "field along z": {"current along x": 3.7, "current along y": 3.0, "current along z": 1.1}}}, "Fermi_surface": {"r²SCAN": {"rho_lambda_1e-16_ohm_m2": {"along a": 59.4, "along b": 40.8, "along c": 80.9, "mean": 55.8}, "mean_speed_1e5_m_s": 4.03, "ballistic_conductance_1e15_S_m2": {"(001)": 0.0993, "(100)": 0.125, "(010)": 0.156, "(110)": 0.157, "(101)": 0.106, "(011)": 0.147, "(111)": 0.148}}, "PBEsol": {"rho_lambda_1e-16_ohm_m2": {"along a": 60.4, "along b": 41.1, "along c": 81.7, "mean": 56.4}, "mean_speed_1e5_m_s": 3.8, "ballistic_conductance_1e15_S_m2": {"(001)": 0.098, "(100)": 0.123, "(010)": 0.154, "(110)": 0.156, "(101)": 0.105, "(011)": 0.146, "(111)": 0.147}}, "LAK": {"rho_lambda_1e-16_ohm_m2": {"along a": 58.0, "along b": 40.0, "along c": 78.0, "mean": 54.5}, "mean_speed_1e5_m_s": 4.12, "ballistic_conductance_1e15_S_m2": {"(001)": 0.103, "(100)": 0.129, "(010)": 0.159, "(110)": 0.161, "(101)": 0.109, "(011)": 0.15, "(111)": 0.151}}, "HSE06": {"rho_lambda_1e-16_ohm_m2": {"along a": 56.5, "along b": 42.8, "along c": 86.2, "mean": 57.0}, "mean_speed_1e5_m_s": 4.72, "ballistic_conductance_1e15_S_m2": {"(001)": 0.095, "(100)": 0.129, "(010)": 0.15, "(110)": 0.152, "(101)": 0.101, "(011)": 0.141, "(111)": 0.142}}, "r²SCAN with spin–orbit coupling": {"rho_lambda_1e-16_ohm_m2": {"along a": 70.0, "along b": 47.7, "along c": 86.1, "mean": 64.0}, "mean_speed_1e5_m_s": 2.89, "ballistic_conductance_1e15_S_m2": {"(001)": 0.0896, "(100)": 0.105, "(010)": 0.135, "(110)": 0.135, "(101)": 0.0957, "(011)": 0.128, "(111)": 0.129}}}, "at_0_K": {"Hall_coefficient_1e-10_m3_C": {"r²SCAN": {"equal_mean_free_paths": {"field along a": -15.2, "field along b": -37.6, "field along c": 13.1, "mean": -13.2}, "equal_relaxation_times": {"field along a": -28.5, "field along b": -32.7, "field along c": 5.83, "mean": -18.4}}, "PBEsol": {"equal_mean_free_paths": {"field along a": -16.9, "field along b": -44.7, "field along c": 14.1, "mean": -15.8}, "equal_relaxation_times": {"field along a": -27.1, "field along b": -31.9, "field along c": 10.2, "mean": -16.3}}, "LAK": {"equal_mean_free_paths": {"field along a": -7.05, "field along b": -26.5, "field along c": 7.32, "mean": -8.73}, "equal_relaxation_times": {"field along a": -26.5, "field along b": -30.9, "field along c": 3.2, "mean": -18.0}}, "HSE06": {"equal_mean_free_paths": {"field along a": -11.9, "field along b": -22.3, "field along c": 12.4, "mean": -7.26}, "equal_relaxation_times": {"field along a": -30.5, "field along b": -33.3, "field along c": -5.47, "mean": -23.1}}, "r²SCAN with spin–orbit coupling": {"equal_mean_free_paths": {"field along a": 16.3, "field along b": -14.8, "field along c": 32.0, "mean": 11.1}, "equal_relaxation_times": {"field along a": -10.2, "field along b": -25.1, "field along c": 12.3, "mean": -7.66}}}, "largest_change_of_a_component_with_finer_meshes_and_sheets_in_r²SCAN": {"equal_mean_free_paths": {"1e-10_m3_C": 0.035, "percent_of_the_largest_component": 0.1}, "equal_relaxation_times": {"1e-10_m3_C": 0.12, "percent_of_the_largest_component": 0.4}}}, "copper_calculated_likewise": {"Hall_coefficient_at_295_K_1e-10_m3_C": {"with_the_phonons'_scattering": {"r²SCAN": -0.399, "PBEsol": -0.389, "RPBE": -0.477}, "equal_mean_free_paths": {"r²SCAN": -0.357, "PBEsol": -0.358, "LAK": -0.35, "HSE06": -0.375}, "equal_relaxation_times": {"r²SCAN": -0.452, "PBEsol": -0.453, "LAK": -0.444, "HSE06": -0.472}}, "transverse_magnetoresistance_at_100_T_nm_percent": {"r²SCAN": 0.027, "PBEsol": 0.027, "LAK": 0.027, "HSE06": 0.028}}, "structure_in_r²SCAN": {"conventional_cell": {"lengths_A": [16.55, 3.9218, 5.5184], "angles_deg": [90.0, 90.0, 90.0]}, "primitive_vectors_A": [[16.55, 0.0, 0.0], [0.0, 3.9218, 0.0], [0.0, 0.0, 5.5184]], "fractional_sites": [["Pt", 0.0, 0.0, 0.0], ["Pt", 0.5, 0.0, 0.0], ["Pt", 0.25, 0.5, 0.2347], ["Pt", 0.75, 0.5, 0.7653], ["Pt", 0.155, 0.0, 0.4478], ["Pt", 0.345, 0.0, 0.4478], ["Pt", 0.845, 0.0, 0.5522], ["Pt", 0.655, 0.0, 0.5522], ["Pt", 0.1682, 0.0, 0.9412], ["Pt", 0.3318, 0.0, 0.9412], ["Pt", 0.8318, 0.0, 0.0588], ["Pt", 0.6682, 0.0, 0.0588], ["Pt", 0.0687, 0.5, 0.7045], ["Pt", 0.4313, 0.5, 0.7045], ["Pt", 0.9313, 0.5, 0.2955], ["Pt", 0.5687, 0.5, 0.2955], ["Ga", 0.0, 0.0, 0.5], ["Ga", 0.5, 0.0, 0.5], ["Ga", 0.25, 0.5, 0.706], ["Ga", 0.75, 0.5, 0.294], ["Ga", 0.0933, 0.5, 0.1827], ["Ga", 0.4067, 0.5, 0.1827], ["Ga", 0.9067, 0.5, 0.8173], ["Ga", 0.5933, 0.5, 0.8173]]}, "run_times": ["r²SCAN relaxation of the crystal, with a search for lower electronic states, in our DFT code (24 atoms): 718 s on 32 vCPUs (AMD EPYC 9755).", "r²SCAN Fermi sheets at 295 K, with their orbits in a magnetic field, in our DFT code (24 atoms): 662 s on 16 vCPUs (Intel Xeon).", "r²SCAN Fermi sheets at 0 K, with their orbits in a magnetic field, in our DFT code, 2 runs (24 atoms): 122 to 163 s each on 16 vCPUs (AMD EPYC 9R45, Intel Xeon).", "PBEsol Fermi sheets at 295 K, with their orbits in a magnetic field, in our DFT code (24 atoms): 399 s on 16 vCPUs (AMD EPYC).", "PBEsol Fermi sheets at 0 K, with their orbits in a magnetic field, in our DFT code (24 atoms): 64 s on 16 vCPUs (AMD EPYC).", "LAK Fermi sheets at 295 K, with their orbits in a magnetic field, in our DFT code (24 atoms): 848 s on 16 vCPUs (Intel Xeon).", "LAK Fermi sheets at 0 K, with their orbits in a magnetic field, in our DFT code (24 atoms): 120 s on 16 vCPUs (AMD EPYC).", "HSE06 Fermi sheets at 295 K, with their orbits in a magnetic field, in our DFT code (24 atoms): 463 s on 16 vCPUs (AMD EPYC).", "HSE06 Fermi sheets at 0 K, with their orbits in a magnetic field, in our DFT code (24 atoms): 683 s on 16 vCPUs (Intel Xeon).", "r²SCAN with spin–orbit coupling Fermi sheets at 295 K, with their orbits in a magnetic field, in our DFT code, in which at least one calculation stopped for want of memory, 2 runs: 396 to 787 s each on 16 vCPUs (Intel Xeon).", "r²SCAN with spin–orbit coupling Fermi sheets at 295 K, with their orbits in a magnetic field, in our DFT code (24 atoms): 152 s on 32 vCPUs (AMD EPYC).", "r²SCAN with spin–orbit coupling Fermi sheets at 0 K, with their orbits in a magnetic field, in our DFT code, in which at least one calculation stopped for want of memory: 441 s on 16 vCPUs (Intel Xeon).", "r²SCAN with spin–orbit coupling Fermi sheets at 0 K, with their orbits in a magnetic field, in our DFT code (24 atoms): 296 s on 32 vCPUs (AMD EPYC).", "r²SCAN with spin–orbit coupling Fermi sheets at 295 K, for the sum over their triangles, in our DFT code, in which at least one calculation stopped for want of memory: 240 s on 16 vCPUs (AMD EPYC).", "r²SCAN with spin–orbit coupling Fermi sheets at 295 K, for the sum over their triangles, in our DFT code (24 atoms): 406 s on 32 vCPUs (AMD EPYC)."]}